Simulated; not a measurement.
{"formula": "MgAg3Zn4", "space_group": "Immm", "property": "surface energy and work function", "of": {"face": "(0 1 1)", "terminations": ["half a plane of Zn, with Zn at 0.46 Å and Ag at 0.92 Å beneath it as cut", "half a plane of Zn, with Ag at 0.52 Å beneath it as cut"]}, "method": {"name": "r²SCAN on a slab", "program": "dft", "known_error": "In our r²SCAN tests, work functions were 0.2 eV too low on average and up to 0.7 (37 faces of 16 crystals), and five elements' mean surface energies within 21% of measurement; compounds' are untested."}, "notes": ["The surface stress is rough: in our test on one face of a metal, it went from 0.8 to 1.9 N/m with the mesh and the thickness.", "The cut leaves half of one plane on each side, and a face that ends in a whole plane can have very different values.", "The cut breaks 21.6 Ag–Zn (2.76 to 2.89 Å), 15.4 Zn–Zn (2.73 to 2.80 Å), 6.2 Ag–Ag (2.91 Å), 6.2 Mg–Ag (2.80 Å) and 6.2 Mg–Zn (2.92 Å) bonds per nm², for the two new faces together.", "The slab's two sides differ, so its energy and stress are their means, and any pair of numbers is in the order of the terminations.", "The slab is bare and stoichiometric. A learned potential (PET-OMat) chose its cut and starting positions, from which r²SCAN relaxed it, with its middle held. A reconstruction may have been missed, and no other thickness was tried."], "caution": "Some of these results are doubtful; see the notes after them.", "structure": {"cell": {"a": 3.931, "b": 4.001, "c": 16.019}, "sites": [["Mg", "2a", 0, 0, 0], ["Ag", "2c", 0.5, 0.5, 0], ["Ag", "4j", 0.5, 0, 0.1316], ["Zn", "4i", 0, 0, 0.2494], ["Zn", "4j", 0.5, 0, 0.3674]], "relaxed_in": "r²SCAN", "starting_structure": "a calculated one from the Alexandria database", "slab": {"atoms": 48, "thickness_A": 11.6, "surface_cell": {"a": 7.86, "b": 8.49, "gamma": 76.6}}}, "values": {"mean_surface_energy_J_per_m2": 1.06, "work_function_eV": [4.16, 4.24], "mean_tensile_surface_stress_averaged_over_directions_N_per_m": 0.9, "outer_atoms_move_out_from_slab_middle_A": [{"Zn": -0.25}, {"Zn": -0.3}]}, "ground_state": {"method": "r²SCAN", "program": "dft", "energy_above_hull_meV_per_atom": 35, "magnetic_order": "none"}, "notes_on_the_results": {"notes": ["Another cut of this face gives 1.1 J/m², as the mean of its two sides.", "Another cut of this face, which the learned potential puts about as low or lower, wasn't calculated to the end or failed a check."]}, "run_times": {"this_property": ["The learned potential PET-OMat, first guess at the structure, which DFT may not use (8 atoms): 9 s on 4 vCPUs (Intel Xeon).", "The learned potential PET-OMat, screening and relaxations of candidate slabs, 3 runs (at most 112 atoms): from 50 s (1 face) to 3.6 min (14 faces) on 16 vCPUs (AMD EPYC), summing to 5.3 min.", "r²SCAN relaxation in a fixed cell, 6 runs (cell with vacuum): from 31 s (16 atoms, 90 k-points, 4 steps) to 89 s (48 atoms, 25 k-points, 4 steps) on 16 vCPUs, summing to 5.5 min.", "r²SCAN single point, 11 runs: from 15 s (16 atoms, 196 k-points, cell with vacuum) to 5.0 min (48 atoms, 49 k-points, cell with vacuum) on 16 vCPUs, summing to 12 min.", "Together these used 6.2 vCPU-hours.", "These runs were for 6 cuts of its faces together."]}}